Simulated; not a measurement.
{"formula": "Ba4GaO", "space_group": "Pmn2_1", "property": "band gap", "method": {"name": "HSE06, without phonons or spin–orbit coupling", "program": "dft", "known_error": "In our tests HSE06 left no gap in two magnets that are measured to have one of about 1 eV or more."}, "notes": ["The calculation keeps the crystal's symmetry, so it could miss a gap that needs orbitals or charges to order, or atoms to pair.", "The remaining notes are on the crystal's structure and ground state.", "r²SCAN can give a metal moments that are too large, or that the real one lacks, and can choose the wrong order."], "caution": "The crystal's structure or ground state is in some doubt; see the notes after the results.", "values": {"band_gap_eV": 0.0}, "structure": {"cell": {"a": 10.874, "b": 7.765, "c": 5.75}, "sites": [["Ba", "2a", 0, 0.1125, 0], ["Ba", "2a", 0, 0.7907, 0.4953], ["Ba", "4b", 0.1851, 0.3136, 0.4969], ["Ga", "2a", 0, 0.5296, 0.9952], ["O", "2a", 0, 0.114, 0.4832]], "relaxed_in": "r²SCAN", "starting_structure": "a calculated one from the Alexandria database"}, "ground_state": {"method": "r²SCAN", "program": "dft", "energy_above_hull_meV_per_atom": 39, "band_gap_eV": 0.0, "magnetic_order": "ferromagnetic", "kind_of_order_is_decided_in_this_method": false}, "notes_on_the_results": {"notes": ["Neither spin has a gap at the Fermi level in HSE06.", "The remaining notes are on the crystal's structure and ground state.", "The magnetic order is undecided, since the lowest states are too close to rank with confidence."]}, "run_times": {"this_property": ["HSE06 single point with band energies (12 atoms, 32 k-points, bands at 8 k-points, spin-polarised): 71 s on 32 vCPUs (AMD EPYC)."]}}